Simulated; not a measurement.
{"formula": "LiCrHfS4", "space_group": "Imma", "property": "effective masses", "method": {"name": "r²SCAN without spin–orbit coupling or phonons, as the bare bands' conductivity masses, averaged over each edge's carriers at 300 K", "program": "The DFT code and BoltzTraP2 26.3.1", "known_error": "We have no test on magnets, whose masses depend strongly on the functional."}, "notes": ["A carrier's mass is the harmonic mean over directions.", "The distance to the next band is the least at one k-point, among the states within 0.1 eV of the edge.", "The moments are held in their order, which a real crystal may have lost at 300 K. Another order, even of nearly the same energy, can halve or double a heavy mass.", "The remaining notes are on the crystal's structure and ground state.", "r²SCAN can choose the wrong magnetic order, or give one to a crystal that really has none."], "caution": "The crystal's structure or ground state is in some doubt; see the notes after the results.", "structure": {"cell": {"a": 7.257, "b": 7.384, "c": 10.22}, "sites": [["Li", "4e", 0, 0.25, 0.633], ["Cr", "4c", 0.25, 0.25, 0.25], ["Hf", "4a", 0, 0, 0], ["S", "8h", 0, 0.0285, 0.2472], ["S", "8i", 0.241, 0.25, 0.01]], "relaxed_in": "r²SCAN", "starting_structure": "a calculated one from the Alexandria database"}, "values": {"electron_mass_mₑ": 0.63, "electron_masses_by_direction_mₑ": {"along b": 0.32, "along a": 0.78, "along c": 2.8}, "electron_density_of_states_mass_mₑ": 0.81, "effective_density_of_conduction_states_at_300_K_per_cm3": 1.8e+19, "distance_to_the_next_conduction_band_of_its_spin_eV": 0.06, "hole_mass_mₑ": 2.2, "hole_masses_by_direction_mₑ": {"along a": 1.8, "along c": 2.4, "along b": 2.4}, "hole_density_of_states_mass_mₑ": 5.2, "effective_density_of_valence_states_at_300_K_per_cm3": 3e+20, "distance_to_the_next_valence_band_of_its_spin_eV": 0.0}, "ground_state": {"method": "r²SCAN", "program": "dft", "energy_above_hull_meV_per_atom": 3, "magnetic_order": "antiferromagnetic"}, "notes_on_the_results": {"notes": ["The magnetic cell is twice as large as the crystal's primitive cell. That folds the bands, so the next band can be the same one, brought from another wavevector.", "The remaining notes are on the crystal's structure and ground state.", "Without a U, the gap in r²SCAN of a compound with moments on an open d shell can be several times too narrow."]}, "run_times": {"this_property": ["r²SCAN single point with band energies, 7 runs (28 atoms, 72 k-points, spin-polarised): from 42 s (bands at 26 k-points) to 5.1 min (bands at 320 k-points) on 16 vCPUs (Intel Xeon), summing to 19 min.", "BoltzTraP2, band interpolation and Boltzmann transport (28 atoms, 22 bands, 652 irreducible k-points): 11 s on 4 vCPUs (AMD EPYC).", "Together these used 5.1 vCPU-hours."]}}